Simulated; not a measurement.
{"formula": "Mg2ZnSeS2", "space_group": "Cmc2_1", "property": "self-trapping of a carrier as a small polaron", "of": {"carrier": "electron"}, "method": {"name": "r²SCAN supercell at one k-point, searched from several distortions in PBEsol, with the carrier's self-interaction avoided by taking its energy from an orbital of the distorted, neutral cell and its forces from a run with a twentieth of it, and corrected for the cell's size", "program": "VASP 6.6.1, with our DFT code for the permittivities, and pydefect 0.10.1 for the correction", "known_error": "In 34 cases in oxides and halides, of which only three were free holes, it agreed with measurement on whether a carrier traps itself."}, "notes": ["A starting distortion around a single atom was calculated for Zn and Mg, and for no other element.", "The remaining notes are on the crystal's structure and ground state.", "The gap in r²SCAN is typically 20 to 30% too narrow, by our tests."], "structure": {"cell": {"a": 11.991, "b": 6.971, "c": 6.532}, "sites": [["Mg", "8b", 0.1706, 0.1625, 0], ["Zn", "4a", 0, 0.3251, 0.4845], ["Se", "4a", 0, 0.3421, 0.8607], ["S", "8b", 0.163, 0.1692, 0.3759]], "relaxed_in": "r²SCAN", "starting_structure": "a calculated one from the Alexandria database"}, "values": {"trapping_energy_eV": 0.0}, "ground_state": {"method": "r²SCAN", "program": "our DFT code", "energy_above_hull_meV_per_atom": 36, "magnetic_order": "none"}, "notes_on_the_results": {"notes": ["The supercell has 48 atoms, and its images lie 9.6 Å apart. In that cell, at one mean-value k-point, away from Γ, VASP relaxed three starting distortions with PBEsol, in which none bound the electron, and then the likeliest that hadn't stayed localised with r²SCAN. In r²SCAN, at that k-point, the undistorted cell's lowest empty orbital is 38% on S, 25% on Se, 23% on Zn and 14% on Mg, counting only what lies within spheres about the atoms, which would miss much of it if it is s-like.", "No self-trapped electron was found. Held on a single Zn (one with 2 S and 2 Se neighbours), it costs 0.72 eV more than a free electron at the conduction-band bottom, and is on the verge of spreading out. So the trapping energy is given as 0. A large polaron, wider than the cell, isn't ruled out."]}, "run_times": {"this_property": ["Our DFT code, r²SCAN single point (12 atoms, 36 k-points): 14 s on 4 vCPUs (Intel Xeon Platinum 8259CL).", "Our DFT code, r²SCAN DFPT Γ-point phonons, permittivity and Born charges with their ground state (12 atoms, 36 k-points, further k-points of its own for the field's response): 39 s on 16 vCPUs (AMD EPYC).", "pydefect, finite-size charge corrections, 2 runs: 3 to 4 s each on 4 vCPUs (AMD EPYC)."]}}